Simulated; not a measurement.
{"subject": "Diffusion of one Cl adatom on Ir(100)", "series": ["Adatoms on Ir(100), in which the adatom changes", "Cl adatoms on metals' fcc (100) faces, in which the substrate's metal changes"], "substrate": "The cell has Ir₈₀ and one adatom, in 10.84 × 10.84 Å at 90°, and is 23.2 Å high. It was cut from the fcc crystal (a = 3.834 Å in r²SCAN+rVV10), with close-packed rows along x, and its lowest 32 atoms are held. The clean slab was relaxed in each semilocal method, also from one random shake, which found nothing lower by over 0.02 eV. No other reconstruction was tried, whatever the real face does.", "method": {"r²SCAN+rVV10": "Plane-wave PAW in the DFT code, with a cutoff of 570 eV (the middle of a smooth one), 3 × 3 k-points centred on Γ, Gaussian smearing of 0.15 eV extrapolated to zero, and a dipole correction. Sites and saddles were run without spin, unless a test of each found a lower magnetic state. Each site and saddle is converged to 0.03 eV/Å on DFT's own forces, and each saddle's DFT curvature along its path is negative or nearly zero, unless a doubt says otherwise. Forces had an SCF tolerance of 1e-6 eV an atom, which is looser than the default. Each energy had the default, and the program's search for lower electronic states.", "PBEsol": "Converged in the same way at its own lattice constant (-0.1%), with a cutoff of 420 eV. Its points began at r²SCAN+rVV10's, and it had no search of its own for other sites or paths.", "RPBE": "Converged in the same way at its own lattice constant (+1.4%), with a cutoff of 420 eV. Its points began at r²SCAN+rVV10's, and it had no search of its own for other sites or paths.", "search": "The learned potential PET-MAD-S v1.6.0, corrected to this case's 9 r²SCAN+rVV10 points, proposed the structures. From 5 unlike places it found 2 sites and traced 2 paths between sites. Exchange with the surface's atoms isn't covered. Every energy here is DFT's, but which sites a saddle joins, and the stability of each point in other directions, rest on that corrected potential.", "left_out": "The energies have no zero-point or thermal part, and no spin–orbit coupling. The cell is neutral, and the surface has no defects but those named."}, "known_errors": ["Against 87 measured barriers on flat faces, mostly of metals, r²SCAN+rVV10's median error is 26% (0.08 eV), more often too high than too low, which misses our mark of 20%. Between cases that share an adatom or a substrate and differ by over 0.1 eV, it has the right order in 169 of 186 pairs, with a mean error of 47% of the mean difference. The measurements have errors too, and those of different laboratories sometimes differ severalfold. On the 67 that all three have, the median errors are 25% in r²SCAN+rVV10, 26% in PBEsol and 19% in RPBE.", "Against 26 measured adsorption energies of metal atoms, nearly all on metals, r²SCAN+rVV10's median error is 26% (0.53 eV; always guessing the measured median gives 15%), and it binds too strongly in 21. That misses our mark of 10%.", "A harder search from other starts, begun on another potential, was made for 24 random cases of this sort. It changed none of 31 barriers by over 0.03 eV, and 2 more had a value in only one of the searches. Rearranged structures are only met by chance, and it met one over 0.1 eV below the usual search's lowest in 1 of those cases. In one its lowest site was 1.6 eV (20%) higher.", "In 15 random cases on flat metals, two more layers with a finer k-mesh and more vacuum changed barriers by a mean of 0.01 eV (2% of their mean size) and at most 0.03 eV, and adsorption energies by a mean of 0.04 eV (1% or less of their mean size) and at most 0.14 eV. In 1 case the larger cell gave no barrier. In one more the two cells' lowest sites were unlike structures, 2.8 eV apart.", "In 11 random cases on flat metals, a wider cell changed barriers by a mean of 0.01 eV (3% of their mean size) and at most 0.07 eV, and adsorption energies by a mean of 0.04 eV (1% of their mean size) and at most 0.11 eV. In one more the two cells' lowest sites were unlike structures, 1.1 eV apart."], "meanings": "An adsorption energy is from the clean slab and the free atom, and is negative where the atom binds. A barrier for hopping is the highest saddle on the lowest route that was found from the adatom's lowest site to a copy of it, less that site's energy. A structure counts as rearranged, and not as a site, if an atom of the slab has left its place, or if the adatom lies over 2 Å below where it would touch the slab from above (by covalent radii).", "energies_eV": {"barrier for hopping, in the easiest direction": {"r²SCAN+rVV10": 0.182, "PBEsol": 0.157, "RPBE": 0.266}, "adsorption energy": {"r²SCAN+rVV10": -3.668, "PBEsol": -3.74, "RPBE": -2.974}}, "agreement_between_methods": ["The barrier for hopping spans 0.109 eV among these 3 methods, or 54% of their mean size.", "The adsorption energy spans 0.766 eV among these 3 methods, or 22% of their mean size.", "They agree on the sign of each energy that more than one of them gives."], "rates_per_second": {"about": "At 25, 100, 250 and 400 °C, for crossing one copy of that saddle from the site that its barrier counts from, by transition-state theory with no tunnelling or recrossing. Every method takes r²SCAN+rVV10's prefactors, which treat the adatom alone, on a held slab, as a quantum harmonic oscillator. The prefactors haven't been checked against measurements, and an error of 0.1 eV in a barrier changes a rate 49-fold at 25 °C and 5.6-fold at 400 °C.", "hopping, in the easiest direction": {"prefactor": "7.4e12, 7.2e12, 7.1e12, 7.0e12 (from vibrations of 2.4, 5.8 and 8.1 THz at the site, and 2.5 and 6.5 THz across the saddle)", "note": "The barrier is under 3 kT from 400 °C in PBEsol. The motion is then no longer by separate hops, and the rate is only a scale.", "r²SCAN+rVV10": "6.2e9, 2.5e10, 1.3e11, 3.1e11", "PBEsol": "1.6e10, 5.5e10, 2.2e11, 4.7e11", "RPBE": "2.4e8, 1.8e9, 1.9e10, 7.2e10", "fastest_over_slowest": "70, 30, 11, 6.5"}}, "routes_in_r²SCAN+rVV10": {"barrier for hopping, in the easiest direction": "Routes of this height span the whole plane. On the corrected potential one of them has 2 moves, of 1.4 and 1.4 Å, and advances by (-2.7, 0.0) Å."}, "sites_and_saddles_in_r²SCAN+rVV10": {"lowest site": {"place": "a bridge", "nearest_neighbours_A": "2 Ir at 2.37", "height_over_the_clean_slab's_outermost_atom_A": 1.96, "most_displaced_atom_of_the_slab": "Ir, by 0.12 Å", "adatom's_Bader_charge_e": -0.37, "adatom's_Hirshfeld_moment_muB": 0.0, "change_in_the_work_function_eV": -0.08, "atoms_around_the_adatom_A": "Cl 0.00 0.00 0.00; Ir 1.44 0.00 -1.89; Ir -1.44 0.00 -1.89; Ir 1.36 -2.74 -1.97; Ir -1.36 -2.74 -1.97; Ir -1.36 2.74 -1.97; Ir 1.36 2.74 -1.97; Ir 0.00 -1.35 -3.75; Ir 0.00 1.35 -3.75"}, "saddle of the hop": {"energy_over_the_lowest_site_eV": 0.182, "place": "0.2 Å from a fourfold hollow", "nearest_neighbours_A": "1 Ir at 2.49, 1 Ir at 2.50, 2 Ir at 2.72", "height_over_the_clean_slab's_outermost_atom_A": 1.72, "most_displaced_atom_of_the_slab": "Ir, by 0.07 Å", "adatom's_Bader_charge_e": -0.38, "adatom's_Hirshfeld_moment_muB": 0.0, "change_in_the_work_function_eV": -0.18, "adatom's_rough_share_of_the_motion_along_the_path": 0.97, "atoms_around_the_adatom_A": "Cl 0.00 0.00 0.00; Ir 1.19 -1.40 -1.69; Ir 1.19 1.41 -1.69; Ir -1.60 -1.39 -1.70; Ir -1.60 1.40 -1.70; Ir -0.20 0.00 -3.51"}}, "clean_surface": {"work_function_eV": {"r²SCAN+rVV10": 5.73, "PBEsol": 5.68, "RPBE": 5.4}, "top_layer's_d_band_centre_from_the_Fermi_level_eV": {"r²SCAN+rVV10": {"Ir": -2.19}}}, "free_atom": {"moment_muB": {"r²SCAN+rVV10": 1.0, "PBEsol": 1.0, "RPBE": 1.0}}, "run_times": ["r²SCAN+rVV10 relaxation of a bulk metal in the DFT code (1 atoms): 12 s on 8 vCPUs (AMD EPYC).", "r²SCAN+rVV10 relaxation of a clean slab (80 atoms): 676 s on 16 vCPUs (AMD EPYC).", "search for sites and paths on the learned potential PET-MAD-S v1.6.0 (81 atoms): 101 s on 8 vCPUs (AMD EPYC).", "r²SCAN+rVV10 single points that steer the search in the DFT code (81 atoms): 316 s on 16 vCPUs (AMD EPYC).", "search for sites and paths on the learned potential PET-MAD-S v1.6.0, corrected to the DFT points so far, 3 runs (81 atoms): 129 to 232 s each on 8 vCPUs (AMD EPYC).", "r²SCAN+rVV10 points that settle a minimum, and its search for lower states, in the DFT code, 2 runs (81 atoms): 1,059 to 1,768 s each on 16 vCPUs (Intel Xeon).", "r²SCAN+rVV10 points that settle a saddle, and its search for lower states, in the DFT code (81 atoms): 4,192 s on 16 vCPUs (Intel Xeon).", "r²SCAN+rVV10 single point of a clean slab, with the search for lower states, in the DFT code (80 atoms): 773 s on 16 vCPUs (AMD EPYC).", "r²SCAN+rVV10 states of a free atom in the DFT code (1 atoms): 914 s on 8 vCPUs (Intel Xeon).", "r²SCAN+rVV10 single points for the adatom's vibrations in the DFT code, 2 runs (81 atoms): 566 to 775 s each on 16 vCPUs (Intel Xeon 6975P-C, Intel Xeon Platinum 8488C).", "PBEsol relaxation of a bulk metal in the DFT code (1 atoms): 8 s on 8 vCPUs (AMD EPYC).", "PBEsol relaxation of a clean slab, 2 runs (80 atoms): 42 to 250 s each on 16 vCPUs (AMD EPYC).", "PBEsol single point of a clean slab, with the search for lower states, in the DFT code (80 atoms): 277 s on 16 vCPUs (AMD EPYC).", "PBEsol states of a free atom in the DFT code (1 atoms): 29 s on 8 vCPUs (AMD EPYC).", "PBEsol points that settle a minimum, and its search for lower states, in the DFT code, 2 runs (81 atoms): 362 to 408 s each on 16 vCPUs (AMD EPYC).", "PBEsol points that settle a saddle, and its search for lower states, in the DFT code (81 atoms): 327 s on 16 vCPUs (AMD EPYC).", "RPBE relaxation of a bulk metal in the DFT code (1 atoms): 9 s on 8 vCPUs (AMD EPYC).", "RPBE relaxation of a clean slab, 2 runs (80 atoms): 30 to 284 s each on 16 vCPUs (AMD EPYC).", "RPBE single point of a clean slab, with the search for lower states, in the DFT code (80 atoms): 300 s on 16 vCPUs (AMD EPYC).", "RPBE states of a free atom in the DFT code (1 atoms): 31 s on 8 vCPUs (AMD EPYC).", "RPBE points that settle a minimum, and its search for lower states, in the DFT code, 2 runs (81 atoms): 383 to 567 s each on 16 vCPUs (AMD EPYC).", "RPBE points that settle a saddle, and its search for lower states, in the DFT code (81 atoms): 471 s on 16 vCPUs (AMD EPYC)."]}